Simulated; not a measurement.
{"formula": "NaTlF2", "space_group": "P4/nmm", "property": "refractive index and optical absorption", "method": {"name": "r²SCAN+rVV10 by independent particles, moved to HSE06's gap, without excitons, local fields, phonons or spin–orbit coupling", "program": "dft", "known_error": "In our tests on 54 crystals with direct gaps over 1.2 eV, it missed the refractive index measured below the gap by 3% on average, while Abbe numbers were about a quarter too high, and absorption near the edge was often only half the measured."}, "notes": ["Local fields would lower the index and the absorption most for light polarised perpendicular to its layers. In our tests on four layered semiconductors, that index less the one within the layers was 0.2 to 0.6 too high, so a large birefringence may be half the real one, and a small one many times too small or of the wrong sign. If p, d or f levels of Tl form a band edge, spin–orbit coupling mixes them, which can shrink the spread between polarisations.", "The onsets share the error of HSE06's gap. In our tests on ten halides of Tl or Pb, HSE06 without spin–orbit coupling missed the measured gap by 0.3 eV on average, either way.", "In our tests on five halides of Tl or Pb, HSE06's gap with the coupling was 0.4 to 1.0 eV narrower than the measured one.", "Coordinates of k are in the reciprocal axes of the conventional cell.", "The remaining notes are on the crystal's structure and ground state.", "Without spin–orbit coupling, the gap in r²SCAN+rVV10 of a halide of Tl or Pb is typically about 10% too narrow.", "With spin–orbit coupling a gap in r²SCAN+rVV10 is usually too narrow, so it needn't be nearer the real one than the gap without."], "caution": "Some of these results are doubtful; see the notes after them.", "values": {"refractive_index_at_long_wavelengths": 1.89, "electronic_permittivity": 3.57, "refractive_index_at_589_nm": 1.97, "refractive_index_at_589_nm_by_polarisation": {"across c": 2.0, "along c": 1.91}, "birefringence_at_long_wavelengths": 0.071, "birefringence_at_589_nm": 0.092, "abbe_number": 15, "onset_of_direct_absorption_at_1_per_μm_eV": 4.0, "onset_above_band_gap_eV": 0.05, "onset_of_direct_absorption_at_10_per_μm_eV": 4.0, "direct_absorption_at_589_nm_per_μm": 0, "efficiency_of_an_ideal_solar_cell_0.5_μm_thick_by_direct_absorption_percent": 0.0}, "structure": {"origin_choice": 2, "cell": {"a": 3.503, "c": 10.799}, "sites": [["Na", "2c", 0.25, 0.25, 0.0977], ["Tl", "2c", 0.25, 0.25, 0.6388], ["F", "2c", 0.25, 0.25, 0.295], ["F", "2c", 0.25, 0.25, 0.8911]], "relaxed_in": "r²SCAN+rVV10", "starting_structure": "a calculated one from the Alexandria database"}, "ground_state": {"method": "r²SCAN+rVV10", "program": "dft", "energy_above_hull_meV_per_atom": 62, "magnetic_order": "none"}, "notes_on_the_results": {"notes": ["Every transition is moved up by 0.52 eV, which makes the least direct gap 4.00 eV, as in HSE06. The band gap in HSE06 is 3.95 eV, and without phonons nothing is absorbed between the two.", "The transition across r²SCAN+rVV10's least direct gap, at a point near k = (0.42, 0, 0.48), is allowed: its Kane energy 2|p|²/m is 4.56 eV, as a mean over polarisations (6.8 across c and 0.00 along c).", "Some polarisation reaches 1 per μm at 4.00 eV, and at 4.51 eV all of them do, a spread of 0.51 eV. By axis, it is first reached at 4.00 eV across c and 4.51 eV along c.", "Up to 11 eV, the mean ε₂, smoothed by 0.1 eV, has peaks of 8.2 at 5.6 eV, 3.2 at 8.5 eV and 2.0 at 9.5 eV.", "Spin–orbit coupling, which is left out, narrows the least direct gap by 0.18 eV, and may move the onsets by as much.", "The remaining notes are on the crystal's structure and ground state.", "The crystal's relaxation began in space group Pmn2_1 with 8 atoms in the primitive cell, and ended within 0.03 Å of the higher symmetry of space group P4/nmm."]}, "run_times": {"this_property": ["HSE06 single point with band energies (8 atoms, 36 k-points, bands at 9 k-points): 16 s on 16 vCPUs (Intel Xeon).", "r²SCAN+rVV10 single point with independent-particle optics (8 atoms, 120 k-points, 60-point k-mesh for the optics, 64 bands, k·p interpolation between the k-points): 45 s on 4 vCPUs (Intel Xeon).", "r²SCAN+rVV10 single point with independent-particle optics (8 atoms, 120 k-points, 1 k-point for the optics, 15 empty bands): 27 s on 4 vCPUs (Intel Xeon).", "Together these used 9.1 vCPU-minutes."]}}